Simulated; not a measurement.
{"material": "Pnma NiSi(001) on P6₃/mmc Ti₂AlN(10-10)", "family": "joints between two conductors", "design": {"substrate": "Ti2AlN", "film": "NiSi", "fit": 1}, "method": "One abrupt interface between two stoichiometric slabs in vacuum, at 0 K, with the film strained to the substrate. Indices are on the axes of each space group's standard setting. Each crystal was relaxed beforehand in r²SCAN+rVV10 in VASP. The learned potential PET-MAD ranked its faces and endings, and with D3 chose the arrangement, and but for magnetic metals and some other magnets set the film's thinning and inner displacements and each slab's far face, which DFT holds as they are. r²SCAN+rVV10 in our DFT code (PAW, 480 eV, dipole correction) relaxed up to 6 Å on each side of the interface, and the same atoms of each slab alone, for up to three pairs of endings. The values are those of the pair with the highest work of separation less the cost of its two cuts, which is the potential's less what the bare slabs gain in DFT.", "check_against_measurements": {"summary": "The works were compared with published values for 30 pairs. The 6 pairs of solid elements, whose values rest on estimated surface energies, were 0.27 J/m² off (root mean square), but the 24 of a metal on a carbide, nitride or boride, mostly measured as liquid drops and then raised by 28% (the median by which the solid metals' calculated surface energies exceed their liquids' measured surface tensions), were 1.3 J/m² too high on average, and their differences hardly beat predicting none (1.15 against 1.26 J/m²). The work functions of 41 faces, nearly all of elements, were 0.31 eV off, and 0.11 eV too low on average. Works between other compounds, and the distance, are unchecked. About a fifth of the library was added after this comparison: most of its magnets, ordered alloys and semimetals, every crystal of over 24 atoms, and those with Pr, Nd or a noble gas.", "properties": {"work of separation": {"bar": "missed, with an error in a change of 1.18 J/m², against a bar of 0.45 and 1.44 for predicting no change", "least_change_taken_as_resolved": "1.45 J/m²"}, "contact potential": {"bar": "missed, with an error in a change of 0.41 eV, against a bar of 0.30 and 0.82 for predicting no change", "least_change_taken_as_resolved": "0.45 eV"}}}, "warnings": ["Nothing tests how far the two crystals would react in time, or whether this interface could be grown. Other faces, endings or oxygen contents can give very different values."], "caution": "Some of these results are doubtful; see the notes after them.", "substrate": {"formula": "Ti2AlN", "space_group": "P6_3/mmc", "lattice_lengths_A": [2.975, 2.975, 13.605], "face": "(10-10)", "cells_in_the_ending": 1, "outer_planes_before_relaxing": "Al, Ti₂ at 0.9 Å, N₂ at 1.7 Å, Ti₂Al at 2.6 Å", "on_the_relaxed_bare_face": "each element's outermost atom lies at a depth of 0.0 Å for Al, 0.8 Å for Ti and 1.4 Å for N", "bare_work_function_eV": 4.05}, "film": {"formula": "NiSi", "space_group": "Pnma", "lattice_lengths_A": [5.109, 3.329, 5.567], "face": "(001)", "cells_in_the_ending": 1, "outer_planes_before_relaxing": "Si, Ni at 0.6 Å, Ni at 1.3 Å, Si at 1.9 Å", "on_the_relaxed_bare_face": "each element's outermost atom lies at a depth of 0.0 Å for Si and 0.7 Å for Ni", "note": "The lattice lengths are the unstrained crystal's, and the bare levels the strained film's.", "bare_work_function_eV": 4.69}, "fit": "5 cells of NiSi(001) on 2 of Ti₂AlN(10-10), with [1-10] along [1-210], in 81.0 Å² and 180 atoms; the film is strained by −2.2% and −2.6% in the plane and +3.1% along its normal", "values": {"work_of_separation_J_per_m2": 2.48, "shortest_distance_across_A": 1.9, "contact_potential_eV": 0.64}, "standard_errors": {}, "definitions": {"work_of_separation_J_per_m2": "The energy to part the interface into two relaxed slabs, with the film still strained.", "shortest_distance_across_A": "The shortest distance between an atom of the substrate and one of the film.", "contact_potential_eV": "The film's work function less the substrate's, on the bare faces that join."}, "search": ["the learned potential PET-MAD, with D3's dispersion, relaxed 32 placings, and has a work of separation of 2.94 J/m² for this one", "Ti₂AlN ends, before relaxing and in one cell of its face, in Al, Ti₂ at 0.9 Å, N₂ at 1.7 Å, Ti₂Al at 2.6 Å", "NiSi ends, before relaxing and in one cell of its face, in Si, Ni at 0.6 Å, Ni at 1.3 Å, Si at 1.9 Å"], "other_endings": [], "bonding": "shortest distance across 1.90 Å (Si–N, the film's atom first); contacts within 1.17 times their covalent radii and 0.7 Å of both atoms' shortest: Si–N 2.5 per nm² at 1.90–1.92 Å, Ni–Al 7.4 per nm² at 2.43–2.86 Å, Si–Ti 13.6 per nm² at 2.43–3.12 Å, Si–Al 3.7 per nm² at 2.46–2.66 Å, Ni–Ti 13.6 per nm² at 2.59–3.26 Å", "structure": {"cell_A": [[-5.95, 0.0, 0.0], [-2.975, -13.605, 0.0], [0.0, 0.0, 40.32]], "symbols": "Al Ti Ti N N Ti Ti Al Ti Ti Al N N Ti Ti Al Ti Ti Al N N Ti Ti Al Ti Ti Al N N Ti Ti Al Ti Ti Al N N Ti Ti Al Al Ti Ti N N Ti Ti Al Ti Ti Al N N Ti Ti Al Ti Ti Al N N Ti Ti Al Ti Ti Al N N Ti Ti Al Ti Ti Al N N Ti Ti Al Si Ni Ni Si Si Ni Ni Si Si Ni Ni Si Si Ni Ni Si Si Ni Ni Si Si Ni Ni Si Si Ni Ni Si Si Ni Ni Si Si Ni Ni Si Si Ni Ni Si Si Ni Ni Si Si Ni Ni Si Si Ni Ni Si Si Ni Ni Si Si Ni Ni Si Si Ni Ni Si Si Ni Ni Si Si Ni Ni Si Si Ni Ni Si Si Ni Ni Si Si Ni Ni Si Si Ni Ni Si Si Ni Ni Si Si Ni Ni Si Si Ni Ni Si", "substrate_atoms": 80, "positions_from_the_learned_potential_A": [[-2.97, -3.4, 6.7], [-4.46, -5.66, 7.43], [-4.46, -1.15, 7.43], [-2.97, -13.56, 8.06], [-2.97, -6.85, 8.06], [-4.46, -7.95, 8.97], [-4.46, -12.46, 8.97], [-4.46, -3.4, 9.08], [-5.95, -5.65, 9.86], [-5.95, -1.16, 9.86], [-5.95, -10.2, 9.86], [-4.46, -13.59, 10.7], [-4.46, -6.82, 10.7], [-2.97, -7.97, 11.56], [-2.97, -12.44, 11.57], [-2.97, -3.4, 11.56], [-4.46, -5.63, 12.41], [-4.46, -1.17, 12.41], [-4.46, -10.2, 12.41], [-0.0, 0.0, 13.27], [-2.98, -6.8, 13.27], [-4.46, -7.95, 14.14], [-4.47, -12.46, 14.14], [-4.45, -3.4, 14.11], [-5.94, -5.63, 14.97], [-5.96, -1.17, 14.98], [-5.95, -10.21, 14.88], [-1.51, -0.07, 15.86], [-4.43, -6.74, 15.85], [-2.94, -7.96, 16.66], [-3.01, -12.45, 16.67], [-2.96, -3.4, 16.65], [-4.39, -5.6, 17.63], [-4.55, -1.22, 17.7], [-4.58, -10.19, 17.28], [-3.04, -0.12, 18.45], [-5.84, -6.72, 18.45], [-4.3, -7.86, 19.33], [-4.55, -12.47, 19.07], [-6.15, -10.2, 19.81], [-5.95, -3.4, 6.7], [-1.48, -5.66, 7.43], [-1.48, -1.15, 7.43], [-5.95, -13.56, 8.06], [-5.95, -6.85, 8.06], [-7.43, -7.95, 8.97], [-7.44, -12.46, 8.97], [-1.49, -3.4, 9.08], [-2.97, -5.65, 9.86], [-2.98, -1.16, 9.86], [-2.97, -10.2, 9.86], [-7.44, -13.59, 10.7], [-7.44, -6.82, 10.7], [-5.95, -7.97, 11.56], [-5.95, -12.44, 11.57], [-5.95, -3.4, 11.56], [-1.49, -5.63, 12.41], [-1.49, -1.17, 12.41], [-7.44, -10.2, 12.41], [-2.98, 0.0, 13.27], [-5.95, -6.8, 13.27], [-7.43, -7.95, 14.13], [-7.44, -12.45, 14.13], [-1.5, -3.4, 14.09], [-2.95, -5.62, 14.98], [-3.0, -1.18, 14.99], [-2.98, -10.21, 14.91], [-4.49, -0.06, 15.86], [-7.41, -6.73, 15.86], [-5.92, -7.9, 16.67], [-5.99, -12.52, 16.69], [-5.96, -3.4, 16.55], [-1.43, -5.52, 17.69], [-1.47, -1.26, 17.64], [-7.33, -10.22, 17.26], [-0.08, -0.01, 18.36], [-2.91, -6.75, 18.36], [-7.37, -7.94, 18.97], [-7.62, -12.58, 19.35], [-2.96, -10.25, 19.3], [-0.52, -2.24, 33.62], [-0.88, -0.06, 33.07], [-5.97, -12.28, 32.41], [-2.61, -0.87, 31.86], [-0.2, -0.5, 30.9], [-5.75, -2.71, 30.25], [-1.89, -1.34, 29.62], [-5.26, -12.74, 28.95], [-0.53, -2.23, 28.07], [-0.93, -0.03, 27.41], [-5.99, -12.27, 26.75], [-2.61, -0.87, 26.09], [-0.26, -0.55, 25.19], [-5.76, -2.75, 24.5], [-1.97, -1.42, 23.9], [-5.3, -12.83, 23.33], [-0.6, -2.39, 22.35], [-1.24, -0.4, 21.59], [-5.93, -12.21, 21.24], [-3.03, -0.83, 20.21], [-2.31, -4.96, 33.62], [-2.66, -2.78, 33.07], [-4.78, -1.4, 32.41], [-4.39, -3.59, 31.86], [-1.98, -3.22, 30.9], [-1.58, -5.43, 30.25], [-3.67, -4.06, 29.62], [-4.07, -1.86, 28.95], [-2.31, -4.96, 28.07], [-2.71, -2.75, 27.41], [-4.8, -1.39, 26.75], [-4.39, -3.59, 26.09], [-1.98, -3.21, 25.25], [-1.54, -5.36, 24.49], [-3.61, -3.95, 23.89], [-4.16, -1.9, 23.05], [-2.21, -4.71, 22.33], [-2.7, -2.64, 21.56], [-5.0, -1.74, 20.8], [-5.4, -3.39, 19.03], [-4.09, -7.68, 33.62], [-4.45, -5.5, 33.07], [-6.56, -4.12, 32.41], [-6.18, -6.31, 31.86], [-3.77, -5.95, 30.9], [-3.37, -8.15, 30.25], [-5.46, -6.78, 29.62], [-5.86, -4.58, 28.95], [-4.1, -7.68, 28.07], [-4.5, -5.47, 27.41], [-6.58, -4.11, 26.75], [-6.18, -6.32, 26.09], [-3.76, -5.89, 25.16], [-3.31, -8.03, 24.55], [-5.46, -6.83, 23.88], [-5.66, -4.68, 23.06], [-4.21, -7.13, 22.02], [-4.26, -4.9, 21.22], [-6.57, -4.06, 20.86], [-5.97, -6.12, 20.26], [-5.88, -10.4, 33.62], [-6.23, -8.22, 33.07], [-2.4, -6.84, 32.41], [-2.01, -9.04, 31.86], [-5.55, -8.67, 30.9], [-5.15, -10.87, 30.25], [-7.24, -9.51, 29.62], [-1.69, -7.3, 28.95], [-5.88, -10.4, 28.07], [-6.28, -8.19, 27.41], [-2.42, -6.83, 26.75], [-2.01, -9.04, 26.09], [-5.51, -8.64, 25.22], [-5.18, -10.9, 24.66], [-7.23, -9.39, 23.94], [-1.68, -7.18, 23.15], [-5.82, -10.4, 22.59], [-6.22, -8.19, 21.59], [-2.22, -6.43, 20.97], [-2.4, -8.64, 21.1], [-7.66, -13.12, 33.62], [-8.02, -10.94, 33.07], [-4.18, -9.56, 32.41], [-3.8, -11.76, 31.86], [-7.34, -11.39, 30.9], [-6.94, -13.59, 30.25], [-3.08, -12.23, 29.62], [-3.48, -10.02, 28.95], [-7.67, -13.12, 28.07], [-8.07, -10.91, 27.41], [-4.2, -9.55, 26.75], [-3.8, -11.76, 26.09], [-7.37, -11.41, 25.16], [-4.07, -0.08, 24.49], [-3.08, -12.27, 23.83], [-3.47, -9.98, 23.41], [-7.77, -13.29, 22.14], [-7.9, -10.73, 21.87], [-4.27, -9.73, 21.23], [-3.65, -11.91, 21.28]], "relaxed_positions_A": [[-2.97, -3.4, 6.7], [-4.46, -5.66, 7.43], [-4.46, -1.15, 7.43], [-2.97, -13.56, 8.06], [-2.97, -6.85, 8.06], [-4.46, -7.95, 8.97], [-4.46, -12.46, 8.97], [-4.46, -3.4, 9.08], [-5.95, -5.65, 9.86], [-5.95, -1.16, 9.86], [-5.95, -10.2, 9.86], [-4.46, -13.59, 10.7], [-4.46, -6.82, 10.7], [-2.97, -7.97, 11.56], [-2.97, -12.44, 11.57], [-2.97, -3.4, 11.56], [-4.46, -5.63, 12.41], [-4.46, -1.17, 12.41], [-4.46, -10.2, 12.41], [0.0, 0.0, 13.27], [-2.98, -6.8, 13.27], [-4.46, -7.95, 14.14], [-4.48, -12.45, 14.14], [-4.45, -3.4, 14.1], [-5.94, -5.62, 14.97], [-5.96, -1.17, 14.98], [-5.95, -10.21, 14.9], [-1.51, -0.06, 15.85], [-4.44, -6.74, 15.86], [-2.95, -7.97, 16.66], [-3.01, -12.43, 16.66], [-2.96, -3.4, 16.62], [-4.41, -5.58, 17.59], [-4.58, -1.25, 17.68], [-4.58, -10.2, 17.28], [-3.04, -0.16, 18.44], [-5.84, -6.68, 18.48], [-4.29, -7.85, 19.32], [-4.57, -12.47, 19.07], [-6.16, -10.18, 19.85], [-5.95, -3.4, 6.7], [-1.48, -5.66, 7.43], [-1.48, -1.15, 7.43], [-5.95, -13.56, 8.06], [-5.95, -6.85, 8.06], [-7.43, -7.95, 8.97], [-7.44, -12.46, 8.97], [-1.49, -3.4, 9.08], [-2.97, -5.65, 9.86], [-2.98, -1.16, 9.86], [-2.97, -10.2, 9.86], [-7.44, -13.59, 10.7], [-7.44, -6.82, 10.7], [-5.95, -7.97, 11.56], [-5.95, -12.44, 11.57], [-5.95, -3.4, 11.56], [-1.49, -5.63, 12.41], [-1.49, -1.17, 12.41], [-7.44, -10.2, 12.41], [-2.98, 0.0, 13.27], [-5.95, -6.8, 13.27], [-7.43, -7.96, 14.13], [-7.44, -12.45, 14.13], [-1.5, -3.4, 14.09], [-2.95, -5.63, 14.97], [-3.0, -1.18, 14.98], [-2.98, -10.2, 14.91], [-4.49, -0.06, 15.86], [-7.42, -6.74, 15.86], [-5.92, -7.9, 16.68], [-6.0, -12.52, 16.69], [-5.97, -3.4, 16.52], [-1.43, -5.52, 17.64], [-1.46, -1.25, 17.59], [-7.34, -10.22, 17.28], [-0.08, 0.0, 18.34], [-2.92, -6.72, 18.34], [-7.36, -7.9, 19.01], [-7.61, -12.57, 19.32], [-2.97, -10.24, 19.31], [-0.5, -2.24, 33.7], [-0.86, -0.06, 33.15], [-5.94, -12.29, 32.49], [-2.59, -0.88, 31.94], [-0.18, -0.51, 30.98], [-5.72, -2.71, 30.33], [-1.87, -1.35, 29.7], [-5.24, -12.75, 29.03], [-0.5, -2.24, 28.15], [-0.91, -0.03, 27.49], [-5.96, -12.28, 26.83], [-2.59, -0.88, 26.17], [-0.22, -0.53, 25.26], [-5.74, -2.75, 24.58], [-1.93, -1.41, 23.98], [-5.28, -12.83, 23.35], [-0.57, -2.37, 22.42], [-1.25, -0.4, 21.61], [-5.94, -12.2, 21.26], [-3.02, -0.83, 20.22], [-2.29, -4.96, 33.7], [-2.64, -2.79, 33.15], [-4.75, -1.4, 32.49], [-4.37, -3.6, 31.94], [-1.96, -3.23, 30.98], [-1.56, -5.44, 30.33], [-3.65, -4.07, 29.7], [-4.05, -1.86, 29.03], [-2.29, -4.96, 28.15], [-2.69, -2.76, 27.49], [-4.77, -1.39, 26.83], [-4.37, -3.6, 26.17], [-1.96, -3.21, 25.33], [-1.49, -5.35, 24.58], [-3.59, -3.96, 23.97], [-4.13, -1.89, 23.12], [-2.17, -4.7, 22.41], [-2.67, -2.63, 21.62], [-4.98, -1.71, 20.89], [-5.63, -3.32, 18.99], [-4.07, -7.68, 33.7], [-4.43, -5.51, 33.15], [-6.54, -4.13, 32.49], [-6.16, -6.32, 31.94], [-3.75, -5.95, 30.98], [-3.34, -8.16, 30.33], [-5.44, -6.79, 29.7], [-5.84, -4.58, 29.03], [-4.07, -7.68, 28.15], [-4.48, -5.48, 27.49], [-6.56, -4.12, 26.83], [-6.16, -6.32, 26.17], [-3.73, -5.9, 25.23], [-3.29, -8.05, 24.64], [-5.43, -6.85, 23.95], [-5.62, -4.69, 23.13], [-4.19, -7.15, 22.05], [-4.21, -4.93, 21.34], [-6.51, -4.06, 20.96], [-5.94, -6.09, 20.31], [-5.86, -10.4, 33.7], [-6.21, -8.23, 33.15], [-2.37, -6.85, 32.49], [-1.99, -9.04, 31.94], [-5.53, -8.67, 30.98], [-5.13, -10.88, 30.33], [-7.22, -9.51, 29.7], [-1.67, -7.31, 29.03], [-5.86, -10.4, 28.15], [-6.26, -8.2, 27.49], [-2.39, -6.84, 26.83], [-1.99, -9.04, 26.17], [-5.49, -8.65, 25.3], [-5.18, -10.91, 24.74], [-7.22, -9.41, 24.02], [-1.66, -7.19, 23.24], [-5.82, -10.41, 22.64], [-6.22, -8.18, 21.62], [-2.16, -6.46, 21.1], [-2.4, -8.66, 21.11], [-7.64, -13.13, 33.7], [-8.0, -10.95, 33.15], [-4.16, -9.57, 32.49], [-3.78, -11.76, 31.94], [-7.32, -11.39, 30.98], [-6.91, -13.6, 30.33], [-3.06, -12.23, 29.7], [-3.46, -10.03, 29.03], [-7.64, -13.12, 28.15], [-8.05, -10.92, 27.49], [-4.18, -9.56, 26.83], [-3.78, -11.76, 26.17], [-7.36, -11.43, 25.25], [-4.02, -0.09, 24.57], [-3.07, -12.27, 23.91], [-3.48, -9.98, 23.47], [-7.78, -13.27, 22.15], [-7.93, -10.74, 21.95], [-4.27, -9.71, 21.3], [-3.65, -11.91, 21.27]], "largest_force_eV_per_A": 0.054}, "notes_on_the_results": {"warnings": ["The joined cell has rearranged, moving an atom of Si in NiSi by 1.9 Å, and another search could end elsewhere.", "The crystals have begun to react or mix, and the values include that. These atoms have lost at least half of their shortest bonds to their own crystal, and are bonded to the other: 1 Si of NiSi (from Ni to Al)."]}, "run_times": ["structure search with the learned potential PET-MAD and D3 (180 atoms): 233 s on 16 vCPUs (Intel Xeon).", "r²SCAN+rVV10 relaxation of a slab in our DFT code, 3 runs (80 to 180 atoms): 88 to 598 s each on 16 vCPUs (AMD EPYC).", "r²SCAN+rVV10 single point of a slab in our DFT code (180 atoms): 319 s on 60 vCPUs (Intel Xeon).", "r²SCAN+rVV10 single point of a slab in our DFT code, 2 runs (80 to 100 atoms): 57 to 166 s each on 16 vCPUs (AMD EPYC)."]}